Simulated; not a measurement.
{"formula": "Rb2ThF6", "space_group": "P-62m", "property": "Seebeck coefficient against doping and temperature", "of": {"carriers": "holes"}, "method": {"name": "Boltzmann equation at a constant relaxation time, on HSE06's bands with spin–orbit coupling", "program": "The DFT code and BoltzTraP2 26.3.1", "known_error": "In our only tests with gaps over 1 eV in r²SCAN, on three oxides and TiCoSb, whose gaps reach 2.2 eV, it fell short of all 14 measured coefficients, typically by a third. Our tests had bands that were fitted to HSE06's levels at fewer k-points."}, "notes": ["Each mass is that of one parabolic band with as many holes and the same conductivity or Seebeck coefficient.", "The values without an axis are for grains of all orientations side by side.", "While one sign of carrier conducts, the coefficient depends on how the relaxation time changes with energy, and not on its length. The second set of values has scattering in proportion to the density of states, which in doped crystals missed measurements by more, nearly always falling short, and sometimes had the wrong sign.", "Doping only moves the Fermi level in the static crystal's bands, which is crude at 10²¹ per cm³. Phonon drag and polarons are left out, and whether the crystal can be so doped or so heated isn't calculated.", "The remaining notes are on the crystal's structure and ground state.", "The gap of a halide in r²SCAN is typically 25 to 35% too narrow, by our tests."], "caution": "Some of these results are doubtful; see the notes after them.", "structure": {"cell": {"a": 6.854, "c": 3.837}, "sites": [["Rb", "2c", "1/3", "2/3", 0], ["Th", "1b", 0, 0, 0.5], ["F", "3f", 0.2201, 0, 0], ["F", "3g", 0.6657, 0, 0.5]], "relaxed_in": "r²SCAN", "starting_structure": "a measured one from the Crystallography Open Database"}, "values": {"net_doping_per_cm3": [1e+18, 1e+19, 1e+20, 1e+21], "seebeck_coefficient_microvolt_per_K": {"300 K": [761, 563, 364, 169], "600 K": [831, 633, 435, 238], "900 K": [884, 686, 487, 291]}, "seebeck_coefficient_with_scattering_by_density_of_states_microvolt_per_K": {"300 K": [730, 532, 334, 142], "600 K": [803, 604, 406, 209], "900 K": [855, 657, 459, 263]}, "seebeck_coefficient_by_axis_microvolt_per_K": {"a": {"300 K": [768, 570, 372, 172], "600 K": [814, 616, 417, 217], "900 K": [847, 649, 450, 251]}, "c": {"300 K": [null, null, null, 166], "600 K": [846, 648, 450, 256], "900 K": [908, 710, 512, 317]}}, "conductivity_over_relaxation_time_1e18_per_ohm_m_s": {"300 K": [0.0028, 0.028, 0.28, 2.5], "600 K": [0.0016, 0.016, 0.16, 1.5], "900 K": [0.0012, 0.012, 0.12, 1.1]}, "conductivity_over_relaxation_time_by_axis_1e18_per_ohm_m_s": {"a": {"300 K": [0.002, 0.02, 0.2, 1.8], "600 K": [0.0011, 0.011, 0.11, 1.0], "900 K": [0.0007, 0.007, 0.07, 0.65]}, "c": {"300 K": [null, null, null, 3.8], "600 K": [0.0027, 0.027, 0.27, 2.5], "900 K": [0.0021, 0.021, 0.21, 2.1]}}, "fermi_level_below_the_valence_band_top_eV": {"300 K": [-0.18, -0.12, -0.06, 0.01], "600 K": [-0.41, -0.3, -0.18, -0.05], "900 K": [-0.67, -0.49, -0.31, -0.13]}, "conductivity_mass_in_electron_masses": {"300 K": [9.9, 10, 10, 11], "600 K": [17, 17, 17, 19], "900 K": [24, 24, 24, 25]}, "seebeck_mass_in_electron_masses": {"300 K": [7.9, 7.9, 7.9, 7.3], "600 K": [6.8, 6.8, 6.8, 6.7], "900 K": [6.9, 6.9, 6.8, 6.8]}, "highest_power_factor_over_relaxation_time_1e10_W_per_m_K2_s": {"300 K": 7.1, "600 K": 8.6, "900 K": 9.5}, "doping_at_that_power_factor_per_cm3": {"300 K": 8e+20, "600 K": 1e+21, "900 K": 1e+21}, "seebeck_coefficient_at_that_power_factor_microvolt_per_K": {"300 K": 188, "600 K": 238, "900 K": 291}, "gap_of_these_bands_eV": 8.62}, "ground_state": {"method": "r²SCAN", "program": "dft", "energy_above_hull_meV_per_atom": 0, "magnetic_order": "none"}, "notes_on_the_results": {"notes": ["The holes are so heavy that they may hop rather than move in bands, which the calculation assumes.", "HSE06's levels were calculated at every k-point. A rough fit to them, from r²SCAN's bands, served only to choose the first of those k-points.", "The bands have a gap of 8.62 eV, against a gap of 7.08 eV in r²SCAN with spin–orbit coupling. HSE06 places f bands only roughly, so these results would be unreliable if the narrow f bands of Th lay near a band edge, which this calculation doesn't tell.", "Within 0.3 eV of their top, the valence bands have maxima at a point near k = (0.33, 0.33, 0.37) (2 valleys, in one spin–orbit branch), at H (2 valleys, in one spin–orbit branch, 0.03 eV lower), at Γ (one valley, shared by 3 bands of one spin, 0.11 eV lower), at H (2 valleys, in one spin–orbit branch, 0.18 eV lower) and further off at other points. Here k is in the reciprocal axes of the conventional cell. Valleys with a barrier of under 15 meV between them count as one. Where the coupling parts the spins, a valley that is named for a point may lie beside it. Where two bands cross, the interpolation can make the crossing look like a valley.", "The sums count the calculated bands' states within 1.2 eV of the band edges, with BoltzTraP2's limit on the Fermi function's argument (fd._FD_XMAX) set to 60. For the second set, our script finds the mean squared velocity at each energy in bins of 0.005 meV, on up to eight randomly shifted k-meshes.", "BoltzTraP2 interpolated the bands from 55 k-points that symmetry leaves distinct, and misses further points near the edges by about 2 meV. As a check, the sums were repeated with those further points in the interpolation, with other random shifts. That changes the given tables of Seebeck coefficients and conductivities by 8% or less, with a coefficient's size taken as at least 86 μV/K and at most 500. Any that it changes by over 10%, or doesn't give, is null, as is an axis's coefficient wherever its conductivity is. So is any mass or power factor that rests on one, or itself changes by over 10%, or whose best doping isn't settled.", "The highest power factor is sought among the dopings of 10¹⁷ to 10²¹ per cm³ that give the coefficient the carriers' own sign, and leave the Fermi level within 0.5 eV of the gap. At 600 and 900 K it is still rising at one of those limits."]}, "run_times": {"this_property": ["r²SCAN+SOC single point with band energies, 3 runs (9 atoms, 96 k-points): from 10 s (bands at 21 k-points) to 16 s (bands at 74 k-points) on 16 vCPUs (AMD EPYC), summing to 39 s.", "r²SCAN+SOC single point with band energies (9 atoms, 96 k-points, bands at 9 k-points): 28 s on 4 vCPUs (Intel Xeon).", "Gaussian-process model of a hybrid's correction to the bands, 4 runs: 1 to 4 s each on 4 vCPUs (Intel Xeon), summing to 9 s.", "HSE06+SOC single point with band energies, 3 runs (9 atoms, 45 k-points, light settings): from 85 s (bands at 15 k-points) to 2.2 min (bands at 19 k-points) on 16 vCPUs (AMD EPYC), summing to 5.5 min.", "HSE06+SOC single point with band energies, 2 runs (9 atoms, 45 k-points, light settings): 75 s (bands at 3 k-points) and 8.9 min (bands at 111 k-points) on 16 vCPUs (Intel Xeon).", "BoltzTraP2, band interpolation and Boltzmann transport, 2 runs (9 atoms, 32 bands): 2.1 min (55 irreducible k-points) and 2.3 min (95 irreducible k-points) on 4 vCPUs (Intel Xeon).", "BoltzTraP2, band interpolation and search for valleys (9 atoms, 32 bands, 55 irreducible k-points): 2 s on 4 vCPUs (Intel Xeon).", "Together these used 4.7 vCPU-hours."]}}